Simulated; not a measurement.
{"formula": "BaInAsO", "space_group": "Pmc2_1", "property": "Bader charges", "method": {"name": "r²SCAN+rVV10, with Bader's analysis of the density", "program": "our DFT code", "known_error": "In our tests on over 100 crystals, our DFT code's and VASP's mean charges of an element differed by 0.01 e in the median, and by about 0.3 e at most, in perchlorates, where our DFT code's match a calculation with all the electrons."}, "notes": ["A Bader charge is not an oxidation state: in a salt it's usually smaller, and in an alloy it also counts how the atoms share the space.", "Our own script averages the atoms' charges, and gives any maximum of the density on a bond between two like atoms of a non-metal or metalloid to those atoms.", "The remaining notes are on the crystal's structure and ground state.", "The gap of an oxide of Zn, Cd, In or tetravalent Sn in r²SCAN+rVV10 is often half the real one."], "structure": {"cell": {"a": 4.425, "b": 7.638, "c": 6.574}, "sites": [["Ba", "2a", 0, 0.237, 0], ["In", "2b", 0.5, 0.3653, 0.4239], ["As", "2a", 0, 0.1992, 0.5032], ["O", "2b", 0.5, 0.3933, 0.0884]], "relaxed_in": "r²SCAN+rVV10", "starting_structure": "a calculated one from the Open Quantum Materials Database"}, "values": {"mean_charges_e": {"Ba": 1.46, "In": 1.14, "As": -1.25, "O": -1.35}, "mean_basin_volumes_Å3": {"Ba": 29.5, "In": 21.2, "As": 42.6, "O": 17.2}}, "ground_state": {"method": "r²SCAN+rVV10", "program": "our DFT code", "energy_above_hull_meV_per_atom": 83, "magnetic_order": "none"}, "run_times": {"this_property": ["Our DFT code, r²SCAN+rVV10 single point with Bader charges (8 atoms, 168 k-points): 26 s on 4 vCPUs (AMD EPYC)."]}}